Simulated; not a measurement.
{"formula": "RbY2CuS4", "space_group": "Cmcm", "property": "spin–orbit splittings at the band edges", "method": {"name": "r²SCAN with spin–orbit coupling", "program": "dft", "known_error": "In our tests on 11 semiconductors with no atom heavier than tellurium, r²SCAN's split-off energies were typically 5% under the measured ones (in Carrier and Wei, arXiv:cond-mat/0403409), while its gaps are usually too narrow, and its spin splittings have had only one test against measurement (Sakano et al., arXiv:1205.3005)."}, "notes": ["The bands, and so the gap, were made self-consistent with spin–orbit coupling, with no atom moved.", "The crystal has an inversion, which with time reversal keeps every level twofold, so no band's spins are split.", "Coordinates of k are in the reciprocal axes of the conventional cell.", "The remaining notes are on the crystal's structure and ground state.", "r²SCAN puts Cu's and Ag's filled d levels too high, so such a compound's gap is typically 0.6 to 1.1 eV too narrow, and can close."], "structure": {"cell": {"a": 3.975, "b": 13.706, "c": 13.747}, "sites": [["Rb", "4c", 0, 0.107, 0.25], ["Y", "8f", 0, 0.3656, 0.0618], ["Cu", "4c", 0, 0.8343, 0.25], ["S", "4a", 0, 0, 0], ["S", "4c", 0, 0.424, 0.25], ["S", "8f", 0, 0.2601, 0.6092]], "relaxed_in": "r²SCAN", "starting_structure": "a calculated one from the Materials Cloud three-dimensional crystals database, as copied in the data set Massive Atomic Diversity"}, "values": {"r²SCAN_gap_without_the_coupling_eV": 1.22, "r²SCAN_gap_with_the_coupling_eV": 1.21, "valence_top_at": "Γ", "conduction_bottom_at": "zone-boundary point k = (0, 1, 0)", "valence_spin_splitting_meV": 0, "valence_spin_splitting_coefficient_α_eV_Å": 0, "conduction_spin_splitting_meV": 0, "conduction_spin_splitting_coefficient_α_eV_Å": 0}, "ground_state": {"method": "r²SCAN", "program": "dft", "energy_above_hull_meV_per_atom": 0, "magnetic_order": "none"}, "notes_on_the_results": {"notes": ["Without the coupling, neither edge is a threefold level that lies clear of the other bands, so no split-off energy is given."]}, "run_times": {"this_property": ["r²SCAN+SOC single point with band energies (16 atoms, 24 k-points, with a search for the band edges over many further k-points): 14 s on 16 vCPUs (AMD EPYC)."]}}